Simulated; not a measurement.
{"formula": "Na3PaU2N6", "space_group": "C2/m", "property": "orbital make-up of the electronic states", "method": {"name": "r²SCAN, with Löwdin's projections of the states", "program": "our DFT code", "known_error": "In our tests on 61 crystals, our DFT code and VASP agreed within 0.05 eV on a centre and 1 point on a share nine times in ten, but another choice of orbitals often changes a share by 10 to 60% of itself, and typically moves a centre by 0.1 eV, or by 0.3 for an early metal's d and 0.7 for a metal's p."}, "notes": ["Our DFT code projects the states on free atoms' orbitals, made orthogonal by Löwdin's method, and our own script averages over energy, so counts and shares are approximate.", "A shell's centre is the mean energy of the middle 80% of its filled states, over all its element's atoms, and its marks are the means around their 10% and 90% points. Its count includes its share of the bonds, so a formally empty shell has one too.", "What a shell has below the lowest energy that is counted, as in the 2s bands of N, O and F, is left out, so its count can be short.", "Energies are from the valence-band top, and states are counted down to −12 eV. A shell may have gaps between its marks, so its centre is a mean and needn't be a level. Weight in a distant band can pull a mark far out, and the centre too.", "In reality the 5f states of Pa and U are much changed by spin–orbit coupling and by correlation, which are left out, so their figures are only a rough guide.", "The shares of the highest filled and the lowest empty state are means over any states that are degenerate with them. Those within 0.3 eV can differ, since a flatter band nearby can outweigh that state.", "The rest of the states lies in shells that aren't named, such as most elements' outer s, or in no orbital, as between the atoms. Most metals' empty p shells aren't projected on, so their neighbours' counts and shares take in part of that weight.", "The d shells of Pa and U are wide enough to take in part of the neighbours' states, so their weight in the filled states can be too high.", "The remaining notes are on the crystal's structure and ground state.", "Few compounds of Pa have been made, so a missing competing phase is likelier than usual.", "A partly filled 5f shell has several states in r²SCAN, and a calculation can end in one that is up to 0.1 eV per atom above the lowest, with another gap and another ranking of the magnetic orders. In our tests against measurement, r²SCAN bound U₂N₃ too strongly, by 0.12 to 0.15 eV per atom, though it had UN's formation energy right.", "The ground state's moments on uranium are the spins alone, without the orbital moments that spin–orbit coupling brings. The real moments on uranium, and their order, may be quite different, or they may vanish.", "r²SCAN puts the filled 5f levels of uranium too high and the empty ones too low, so the real gap may be much wider than r²SCAN's.", "The ground state's two gaps alone don't show whether spin–orbit coupling has inverted the bands.", "With spin–orbit coupling a gap in r²SCAN is usually too narrow, unless the bands are inverted, so it needn't be nearer the real one than the gap without.", "r²SCAN can choose the wrong magnetic order, or give one to a crystal that really has none."], "values": {"filled_shells": {"Pa 6d": {"electrons_per_atom": 1.9, "centre_eV": -3.52, "lower_mark_eV": -4.6, "upper_mark_eV": -2.1}, "Pa 5f": {"electrons_per_atom": 1.5, "centre_eV": -2.29, "lower_mark_eV": -3.8, "upper_mark_eV": -1.5}, "U 6d": {"electrons_per_atom": 1.8, "centre_eV": -3.51, "lower_mark_eV": -4.6, "upper_mark_eV": -2.1}, "U 5f": {"electrons_per_atom": 2.7, "centre_eV": -1.47, "lower_mark_eV": -3.3, "upper_mark_eV": 0.0}, "N 2p": {"electrons_per_atom": 3.9, "centre_eV": -2.82, "lower_mark_eV": -4.2, "upper_mark_eV": -1.6}}, "shares_within_0.3_eV_of_the_valence_band_top_percent": {"U 5f": 94, "N 2p": 3, "Pa 5f": 1, "the rest": 2}, "shares_within_0.3_eV_of_the_conduction_band_bottom_percent": {"U 5f": 74, "Pa 5f": 15, "N 2p": 3, "Pa 6d": 3, "U 6d": 2, "the rest": 2}, "shares_of_the_highest_filled_state_percent": {"U 5f": 95, "N 2p": 4, "the rest": 1}, "shares_of_the_lowest_empty_state_percent": {"U 5f": 80, "Pa 5f": 8, "Pa 6d": 5, "U 6d": 3, "N 2p": 3, "the rest": 2}}, "structure": {"cell": {"a": 6.127, "b": 10.613, "c": 5.984, "beta": 109.94}, "sites": [["Na", "2a", 0, 0, 0], ["Na", "4g", 0, 0.3299, 0], ["Pa", "2d", 0, 0.5, 0.5], ["U", "4h", 0, 0.1666, 0.5], ["N", "4i", 0.2245, 0, 0.6834], ["N", "8j", 0.2292, 0.3318, 0.683]], "relaxed_in": "r²SCAN", "starting_structure": "a calculated one from the Alexandria database"}, "ground_state": {"method": "r²SCAN", "program": "our DFT code", "energy_above_hull_meV_per_atom": 0, "magnetic_order": "antiferromagnetic"}, "run_times": {"this_property": ["Our DFT code, r²SCAN single point with density of states (12 atoms, 5×5×5 k-mesh, 1,210-point k-mesh for the density of states, spin-polarised): 2.5 min on 16 vCPUs (Intel Xeon)."]}}